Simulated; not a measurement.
{"material": "amorphous La₇₅Mg₂₅ oxide", "nominal_atomic_percent": {"La": 31.58, "Mg": 10.53, "O": 57.89}, "how_its_cells_were_made": "The learned potential PET-MAD-S 1.6 cooled 6 melts of about 101 atoms (starting temperature 3700 to 3900 K) at 81 to 87 K/ps, with its pressure corrected to DFT's, to 45% of their starting temperature, and then to 300 K in a few ps. VASP, in r²SCAN+rVV10 without spin, then relaxed each glass's atoms and volume at 0 K. Springs kept the hot anions from pairing. So fast a quench leaves more disorder than a real glass has, and the composition may really crystallise or unmix.", "cell": "Number 2 of 6. One cell's values scatter about the glass's.", "atoms_in_the_cell": {"La": 32, "Mg": 10, "O": 58}, "structure": {"method": "A learned potential's quench, last relaxed in r²SCAN+rVV10 by our DFT code.", "cubic_cell_side_angstrom": 11.76, "positions_angstrom": {"La": [[10.67, 0.95, 3.59], [2.69, 5.62, 6.38], [11.5, 1.15, 11.71], [3.04, 6.23, 11.15], [6.75, 0.46, 9.04], [10.18, 0.78, 7.57], [6.33, 6.86, 4.19], [7.99, 0.71, 0.85], [0.1, 3.5, 5.55], [3.97, 9.94, 5.83], [5.48, 9.91, 2.3], [8.22, 3.68, 6.9], [7.73, 9.25, 7.24], [4.97, 3.71, 9.17], [5.44, 3.49, 1.31], [1.67, 3.84, 1.93], [11.34, 6.65, 3.5], [0.19, 10.15, 5.82], [4.08, 0.56, 11.33], [8.86, 9.54, 3.88], [11.35, 7.19, 8.02], [6.85, 0.88, 5.05], [8.43, 3.94, 3.18], [11.6, 3.95, 9.31], [5.92, 9.09, 10.63], [11.25, 6.88, 0.05], [2.5, 0.4, 3.1], [3.54, 1.55, 6.61], [10.14, 9.95, 10.24], [8.04, 6.2, 9.66], [2.34, 9.63, 9.08], [3.2, 6.89, 2.92]], "Mg": [[8.0, 3.06, 10.55], [5.54, 3.94, 4.95], [5.92, 6.46, 0.72], [1.78, 0.82, 9.01], [9.95, 3.86, 0.59], [4.47, 7.3, 8.4], [1.73, 10.37, 0.5], [11.06, 9.96, 1.66], [8.41, 7.1, 1.58], [9.3, 6.47, 5.77]], "O": [[6.86, 5.63, 2.22], [10.97, 7.78, 5.6], [5.91, 2.07, 10.84], [11.66, 0.85, 5.8], [6.17, 10.78, 6.61], [10.41, 3.06, 7.41], [0.55, 5.2, 7.25], [3.69, 5.05, 1.65], [3.4, 1.92, 9.05], [9.63, 4.45, 10.49], [4.39, 5.53, 4.71], [3.33, 2.13, 1.37], [10.07, 2.13, 1.66], [0.9, 2.3, 3.45], [2.35, 3.31, 6.15], [6.21, 2.8, 3.47], [1.35, 6.52, 1.41], [10.09, 8.21, 2.03], [8.03, 7.87, 5.37], [0.85, 6.2, 10.03], [7.94, 1.33, 7.31], [8.73, 1.2, 10.32], [4.38, 0.32, 4.65], [7.31, 4.93, 5.16], [3.78, 8.07, 10.08], [4.63, 8.56, 4.09], [9.91, 5.51, 1.7], [10.13, 5.06, 4.65], [11.68, 9.61, 8.36], [9.38, 10.59, 6.15], [6.36, 7.72, 8.59], [9.83, 11.08, 0.56], [6.15, 11.06, 0.3], [7.25, 4.01, 8.99], [4.7, 10.79, 9.56], [5.53, 2.8, 6.58], [0.26, 9.18, 11.75], [1.45, 5.45, 4.09], [7.24, 8.39, 2.62], [0.24, 3.5, 0.04], [3.42, 10.79, 1.38], [10.97, 10.4, 3.62], [0.03, 1.53, 9.34], [8.96, 2.18, 4.71], [7.86, 3.23, 0.77], [1.87, 11.46, 10.63], [9.96, 7.73, 9.92], [9.27, 6.07, 7.64], [4.57, 7.81, 1.11], [3.75, 5.52, 8.51], [0.65, 11.58, 1.62], [3.1, 8.15, 7.21], [7.44, 7.35, 11.61], [2.33, 11.33, 7.48], [2.08, 10.26, 4.52], [7.9, 10.21, 9.41], [7.51, 11.37, 3.14], [5.22, 5.16, 11.13]]}}, "density": {"method": "The volume that VASP's r²SCAN+rVV10 gave after the learned potential's quench.", "known_error": "It was 4% from the measured density (root mean square) in 45 oxide glasses and dense films.", "g_per_cm3": 5.73}, "thermal_conductivity": {"method": "Calculated by the harmonic theory of Allen and Feldman, in r²SCAN+rVV10 without spin, by our plane-wave PAW DFT code. That relaxed the cell's atoms again at its volume, to 0.003 eV/Å, and found its force constants by perturbation theory, at 500 eV and Γ. They were interpolated to 4×4×4 wavevectors, with the long-ranged forces of the Born charges. A mode's diffusivity sums its couplings to the others by the heat flux, and we gave that sum's delta function a Gaussian's standard deviation of 0.87 meV, which is four spacings of the lower half of the modes. The modes have Bose–Einstein statistics, and the structure is frozen at every temperature. Anharmonicity, the long free paths of sound waves, any electrons' heat and a film's interfaces are left out.", "known_error": "It usually reads low, and it failed its check on films. For about 55 bulk oxide glasses at room temperature, it gave a median 0.8 of the measured value, and 0.65 to 1.1 for eight in ten. About a quarter of those were measured as diffusivities, which we multiplied by our own heat capacities. For 19 oxide and nitride films the median was 0.8 too, but that range was 0.5 to 1.6, and it predicted the changes between one laboratory's films no better than assuming none. In–Zn and In–Ga–Zn oxides read 0.45 to 0.75, and no oxide of Hf or Zr could be checked. Other temperatures are nearly unchecked, and the cold values can be much lower still, as Si₃N₄'s was at 100 K.", "cautions": ["Some of these results are doubtful; see the notes after them."], "at_300_k_w_per_m_k": 0.736, "along_x_y_and_z_at_300_k_w_per_m_k": [0.745, 0.737, 0.726], "by_temperature_w_per_m_k": {"100 K": 0.409, "150 K": 0.548, "200 K": 0.638, "250 K": 0.697, "300 K": 0.736, "400 K": 0.781, "500 K": 0.804, "600 K": 0.818}, "notes_on_the_results": {"cautions": ["In this cell, the Bragg reflections are near or over our limit for a glass, so there may be some crystalline order."]}}, "dielectric_response": {"method": "Perturbation theory in r²SCAN+rVV10 by our DFT code, on a shifted 2×2×2 mesh, with the ions' part from the harmonic modes at Γ. One soft mode can dominate that part in a cell.", "known_error": "These weren't themselves checked against measurements. In 356 oxide cells both constants were a median 2% above those of a method in VASP, whose static constant erred by about 25% against measured oxides. That one was 1.6 to 1.8 times too high for five of nine films with much La or Zr, and only 0.4 to 0.6 of the four highest measured constants, those of Nb₂O₅, SrTa₂O₆, LaLuO₃ and a bismuth borate.", "electronic_dielectric_constant": 4.1, "static_dielectric_constant": 23.4, "mean_born_charges_e": {"La": 4.0, "Mg": 1.93, "O": -2.54}}, "run_times": ["r²SCAN+rVV10 relaxation, perturbation theory with a field and Allen–Feldman sums in our DFT code (100 atoms): 706 s on 16 vCPUs (AMD EPYC)."]}